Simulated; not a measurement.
{"material": "AlN with Ca on 8.33% of the cation sites and Si on 8.33% of the cation sites, as a (0001) film at -1% biaxial strain", "series": ["AlN with 4 X on cation sites and 4 Si on cation sites, in a cell of 48 formula units, as a film at -1% strain: the element X changes", "AlN with 4 Ca on cation sites and 4 X on cation sites, in a cell of 48 formula units, as a film at -1% strain: the element X changes", "AlN with 4 Ca on cation sites and 4 Si on cation sites, in a cell of 48 formula units, as a film: the strain changes", "AlN with n Ca on cation sites and n Si on cation sites, in a cell of 48 formula units, as a film at -1% strain: the number n changes"], "method": "Plane-wave PAW DFT in our DFT code, with static nuclei, in a neutral periodic cell of 48 formula units, Al40Ca4Si4N48. Structures were searched with the learned potential PET-MAD, which also proposed the steps, and relaxed on r²SCAN+rVV10's forces at the k-point (¼, ¼, ¼). Values in r²SCAN, PBEsol and LDA are each relaxed again in that functional, on its own lattice, and HSE06's are single points on the r²SCAN+rVV10 structures. Energies, gaps and charges are taken on four k-points that include Γ, after a search for lower electronic states, which also tries spin in the main method, and in the others if the gap is narrow. A gap is between the last filled and the first empty level there, a defect's included. The smooth cutoff is centred at 570 eV, or 510 eV in HSE06. The film is a bulk cell with no surfaces, whose plane is held at this strain from the same composition's stress-free wurtzite phase (positive is tensile). Its height is free. The cations are in one fixed quasi-random arrangement. Coordinations are Hoppe's effective ones, with their weighted bond lengths. The dopants' and vacancies' sites aren't searched again in the reversed state, so it can differ in energy. Uniform reversal is a climbing elastic band on which the columns of atoms along c are held in step. The atoms are otherwise free. A barrier is its top over the starting state. That top wasn't tested for a second unstable direction, so a lower way may lie beside it. The polarisation is half the charge that a reversal moves along c, by Berry phases. Those phases, and the images' and the reversed state's energies, are at (¼, ¼, ¼). The steepest slope is the field along c at which the band's own path would run downhill throughout. Nothing is relaxed in a field, so it only estimates the intrinsic coercive field. Real films switch by nuclei and moving walls, at lower fields. The free path holds no atoms, and its barrier depends on the cell's size. It was searched with PET-MAD, on which its way between the saddles rests. The other methods have only the saddle that is highest in the main one.", "known_errors": ["The checks against measurements give mean differences, for r²SCAN+rVV10 unless another method is named. Our marks were set beforehand. A value's is in brackets, and changes between compositions or stresses have to be within 50% of their size, with 80% going the right way.", "The polarisation, against the remanent one of AlScN, AlBN, AlYN, AlGdN, GaScN and ZnMgO films: 7% off on 15 values (mark 10%); the changes are 37% off; 6 of 6 go the right way. This met our marks.", "The steepest slope of a uniform reversal's energy against its polarisation, in stress-free cells, against alloy films' coercive fields: 4.0 times as large on 9 values (mark 50%). This missed our marks. In clamped AlScN it's 6 times. Films switch by nuclei and moving walls.", "That slope's relative changes, against those of coercive fields: the changes are 39% off; 12 of 14 go the right way. This met our marks.", "Barriers have no measured values. Other dopants weren't checked, nor the effects of vacancies.", "VASP's r²SCAN+rVV10 differs by 1% on 6 barriers (of 228 meV per formula unit on average).", "In undoped crystals, on 24 barriers (of 409 meV per formula unit on average), the differences from the RPA are 3% for r²SCAN+rVV10, 4% for r²SCAN, 8% for PBEsol, 4% for LDA and 2% for HSE06.", "The free path is searched twice, the second time harder, and the lower sound one is kept. ", "Our DFT code warns that the Berry phases' mesh is coarse, but 2×2×4 k-points changed 7 polarisations by 0.2% at most.", "Another quasi-random arrangement of the dopants changed 12 uniform barriers by 4% on average, and 19 meV per formula unit at most."], "starting_state": {"r²SCAN+rVV10": {"a_A": 3.109, "c_A": 5.067, "c_over_a": 1.63, "mean_u": 0.3787, "least_and_most_buckling_of_a_column_A": [0.4, 0.74], "volume_per_cation_site_A3": 21.21, "by_element": {"Al": {"coordination": 3.9, "bond_A": 1.883, "bader_charge_e": 2.5}, "Ca": {"coordination": 4.0, "bond_A": 2.21, "bader_charge_e": 1.41}, "Si": {"coordination": 3.9, "bond_A": 1.78, "bader_charge_e": 3.14}, "N": {"coordination": 3.7, "bond_A": 1.875, "bader_charge_e": -2.46}}, "mean_stress_in_the_plane_GPa": -4.3}, "gap_eV": {"r²SCAN+rVV10": 3.68, "HSE06": 4.47}}, "uniform_reversal": {"by the layered hexagonal structure": {"motion": "Each buckled layer flattens, and buckles the other way.", "barrier_meV_per_formula_unit": {"r²SCAN+rVV10": 547.1, "r²SCAN": 549.8, "PBEsol": 498.3, "LDA": 508.9, "HSE06": 543.0}, "polarisation_uC_per_cm2": {"r²SCAN+rVV10": 137.5, "r²SCAN": 137.1, "PBEsol": 136.5, "LDA": 138.8}, "steepest_slope_as_a_field_there_and_back_MV_per_cm": {"r²SCAN+rVV10": [44.8, 45.7], "r²SCAN": [44.3, 45.0], "PBEsol": [41.7, 42.4], "LDA": [43.6, 44.1]}, "reversed_state's_energy_meV_per_formula_unit": {"r²SCAN+rVV10": 1.6, "r²SCAN": 1.6, "PBEsol": 1.5, "LDA": 1.5}, "r²SCAN+rVV10": {"anions'_mean_travel_against_the_cations_A": 1.231, "effective_charge_of_an_anion_over_that_travel_e": -2.96, "images": {"charge_switched_uC_per_cm2": [0.0, 5.7, 17.8, 39.3, 69.1, 102.4, 136.8, 175.4, 210.4, 239.2, 258.5, 269.5, 275.0], "energy_meV_per_formula_unit": [0.0, 21.4, 90.8, 216.6, 375.2, 501.4, 547.3, 491.1, 354.1, 202.4, 89.9, 23.6, 1.6], "largest_force_left_eV_per_A": 0.03}}, "top": {"r²SCAN+rVV10": {"a_A": 3.109, "c_A": 4.556, "c_over_a": 1.465, "mean_u": 0.5001, "least_and_most_buckling_of_a_column_A": [-0.02, 0.02], "volume_per_cation_site_A3": 19.07, "by_element": {"Al": {"coordination": 3.3, "bond_A": 1.803, "bader_charge_e": 2.52}, "Ca": {"coordination": 4.2, "bond_A": 2.109, "bader_charge_e": 1.33}, "Si": {"coordination": 3.4, "bond_A": 1.724, "bader_charge_e": 3.17}, "N": {"coordination": 3.2, "bond_A": 1.8, "bader_charge_e": -2.47}}, "mean_stress_in_the_plane_GPa": -38.9}, "gap_eV": {"r²SCAN+rVV10": 3.58, "HSE06": 4.27}}}}, "lowest_free_path_found": {"search": "PET-MAD relaxed 10 paths, towards 1 reversed state. The one that was kept, by its r²SCAN+rVV10 top, began as the route by the layered hexagonal structure, taken by single columns. It has 21 high summits in PET-MAD, of which r²SCAN+rVV10 refined 1.", "barrier_meV_per_formula_unit": {"r²SCAN+rVV10": 83.4, "r²SCAN": 80.1, "PBEsol": 79.5, "LDA": 82.6, "HSE06": 79.6}, "r²SCAN+rVV10": {"barrier_eV_per_cell": 4.0, "barrier_over_the_lowest_uniform_one": 0.15, "columns_at_the_top": {"under a fifth of the way": 9, "on their way": 1, "over four fifths of the way": 14}}, "top": {"r²SCAN+rVV10": {"a_A": 3.109, "c_A": 5.139, "c_over_a": 1.653, "mean_u": 0.5211, "least_and_most_buckling_of_a_column_A": [-0.72, 0.77], "volume_per_cation_site_A3": 21.51, "by_element": {"Al": {"coordination": 3.9, "bond_A": 1.878, "bader_charge_e": 2.5}, "Ca": {"coordination": 3.9, "bond_A": 2.22, "bader_charge_e": 1.42}, "Si": {"coordination": 3.9, "bond_A": 1.779, "bader_charge_e": 3.14}, "N": {"coordination": 3.7, "bond_A": 1.87, "bader_charge_e": -2.46}}, "mean_stress_in_the_plane_GPa": -5.3}, "gap_eV": {"r²SCAN+rVV10": 3.41, "HSE06": 4.24}}}, "changes": {"from": "AlN with Ca on 8.33% of the cation sites and Si on 8.33% of the cation sites, as a (0001) film at 0% biaxial strain", "the barrier to uniform reversal by the layered hexagonal structure, in meV per formula unit": {"r²SCAN+rVV10": 80.0, "r²SCAN": 77.8, "PBEsol": 79.0, "LDA": 82.9, "HSE06": 79.2, "methods_agree_on_the_sign": "yes"}, "the barrier on the lowest free path found, in meV per formula unit": {"r²SCAN+rVV10": 3.0, "r²SCAN": 2.8, "PBEsol": 2.9, "LDA": 3.0, "HSE06": 2.7, "methods_agree_on_the_sign": "yes"}, "the polarisation that reverses by the layered hexagonal structure, in μC/cm²": {"r²SCAN+rVV10": 4.7, "r²SCAN": 4.6, "PBEsol": 4.8, "LDA": 5.0, "methods_agree_on_the_sign": "yes"}}, "r²SCAN+rVV10_structure_at_the_top_by_the_layered_hexagonal_structure": {"cell_A": [[9.328, 0.0, 0.0], [0.0, 10.771, 0.0], [0.0, 0.0, 9.111]], "fractional_positions": {"Al": "0.0036 0.0012 0.9834; 0.1651 0.2460 0.9835; 0.9958 0.1697 0.2199; 0.1687 0.4206 0.2097; 0.9966 0.0020 0.4555; 0.1609 0.2581 0.4553; 0.9948 0.1674 0.7187; 0.1574 0.4051 0.7297; 0.0024 0.4999 0.9685; 0.1631 0.7539 0.9615; 0.0018 0.6648 0.2235; 0.1678 0.9134 0.2262; 0.0004 0.4986 0.4705; 0.1632 0.7435 0.4804; 0.9954 0.6626 0.7173; 0.1572 0.9222 0.7138; 0.3296 0.9983 0.9795; 0.4920 0.2541 0.9812; 0.3315 0.1681 0.2283; 0.4978 0.4250 0.2140; 0.4996 0.2557 0.4574; 0.3244 0.1596 0.7126; 0.3298 0.4986 0.9374; 0.5038 0.7443 0.9599; 0.5013 0.9110 0.2206; 0.5048 0.7424 0.4799; 0.5057 0.9250 0.7182; 0.8352 0.2575 0.9699; 0.6645 0.1722 0.2126; 0.6714 0.0014 0.4621; 0.8298 0.2496 0.4680; 0.6689 0.1634 0.7254; 0.8401 0.4163 0.7182; 0.6689 0.5021 0.9534; 0.8377 0.7437 0.9712; 0.8322 0.9156 0.2137; 0.6688 0.5000 0.4866; 0.8362 0.7541 0.4672; 0.6803 0.6738 0.7116; 0.8396 0.9169 0.7239", "Ca": "0.3371 0.9992 0.4691; 0.5096 0.4027 0.7242; 0.3341 0.6794 0.7295; 0.6651 0.0020 0.9694", "Si": "0.3346 0.6614 0.2098; 0.3301 0.4991 0.4997; 0.8331 0.4198 0.2215; 0.6684 0.6624 0.2299", "N": "0.9993 0.0020 0.2202; 0.1626 0.2546 0.2163; 0.9977 0.1704 0.4603; 0.1721 0.4254 0.4631; 0.9970 0.0068 0.7185; 0.1603 0.2439 0.7226; 0.9950 0.1683 0.9782; 0.1667 0.4145 0.9722; 0.9924 0.4947 0.2212; 0.1782 0.7410 0.2195; 0.9974 0.6618 0.4587; 0.1452 0.9029 0.4576; 0.0022 0.4980 0.7182; 0.1393 0.7618 0.7229; 0.0034 0.6622 0.9820; 0.1645 0.9167 0.9828; 0.3334 0.0005 0.2168; 0.4970 0.2584 0.2221; 0.3284 0.1913 0.4614; 0.4932 0.4284 0.4624; 0.3295 0.9922 0.7323; 0.4961 0.2167 0.7172; 0.3308 0.1661 0.9801; 0.4977 0.4245 0.9792; 0.3306 0.5076 0.2263; 0.5007 0.7302 0.2229; 0.3337 0.6565 0.4635; 0.5243 0.8994 0.4481; 0.3136 0.4894 0.7098; 0.5298 0.7632 0.7190; 0.3313 0.6627 0.9771; 0.4791 0.9003 0.9907; 0.6685 0.0039 0.2235; 0.8321 0.2640 0.2220; 0.6645 0.1703 0.4571; 0.8336 0.4163 0.4627; 0.6756 0.0004 0.7058; 0.8308 0.2532 0.7167; 0.6658 0.1950 0.9793; 0.8358 0.4226 0.9768; 0.6764 0.5020 0.2230; 0.8258 0.7437 0.2248; 0.6726 0.6623 0.4529; 0.8355 0.9176 0.4616; 0.6915 0.5138 0.7178; 0.8402 0.7526 0.7138; 0.6700 0.6646 0.9885; 0.8553 0.9030 0.9759"}}, "run_times": ["one route's r²SCAN+rVV10 relaxations and elastic bands in our DFT code, with starts and steps from PET-MAD (96 atoms): 578 s on 8 vCPUs (AMD EPYC).", "a search for paths with PET-MAD, and its r²SCAN+rVV10 saddles in our DFT code, 2 runs (96 atoms): 2,887 to 5,676 s each on 16 vCPUs (AMD EPYC).", "r²SCAN+rVV10 single points in our DFT code, with a search for lower electronic states and Bader charges (96 atoms): 274 s on 8 vCPUs (AMD EPYC).", "the phases, bands and saddle relaxed again in r²SCAN, in our DFT code, with steps from PET-MAD (96 atoms): 427 s on 8 vCPUs (Intel Xeon).", "r²SCAN single points in our DFT code, with a search for lower electronic states (96 atoms): 88 s on 8 vCPUs (Intel Xeon).", "the phases, bands and saddle relaxed again in PBEsol, in our DFT code, with steps from PET-MAD (96 atoms): 462 s on 8 vCPUs (AMD EPYC).", "PBEsol single points in our DFT code, with a search for lower electronic states (96 atoms): 126 s on 8 vCPUs (Intel Xeon).", "the phases, bands and saddle relaxed again in LDA, in our DFT code, with steps from PET-MAD (96 atoms): 744 s on 8 vCPUs (Intel Xeon).", "LDA single points in our DFT code, with a search for lower electronic states (96 atoms): 31 s on 8 vCPUs (AMD EPYC).", "HSE06 single points in our DFT code, with a search for lower electronic states (96 atoms): 22 s on one H100.", "r²SCAN+rVV10 single points in our DFT code, with a search for lower electronic states and Berry phases (96 atoms): 394 s on 8 vCPUs (Intel Xeon).", "r²SCAN single points in our DFT code, with a search for lower electronic states and Berry phases (96 atoms): 239 s on 8 vCPUs (Intel Xeon).", "PBEsol single points in our DFT code, with a search for lower electronic states and Berry phases (96 atoms): 122 s on 8 vCPUs (Intel Xeon).", "LDA single points in our DFT code, with a search for lower electronic states and Berry phases (96 atoms): 120 s on 8 vCPUs (Intel Xeon)."]}